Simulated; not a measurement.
{"film": "Rh", "face": "Rh(211)", "precursor": "Rh(MeCp)(chd)", "co_reactants": ["NH3"], "abbreviations": {"MeCpH": "1-methylcyclopentadiene, C6H8", "MeCp": "methylcyclopentadienyl, C6H7", "chd": "1,3-cyclohexadiene, C6H8", "C6H6": "benzene, C6H6"}, "about": "A calculated cycle of thermal atomic layer deposition (ALD), in growth on one face of the film itself, so it says nothing of nucleation on another material. Its values are calculated, and use a measurement only where they say so. The precursor and the process may never have been tried, and volatility wasn't calculated. * marks an adsorbed species, (g) a gas and (s) a solid. Formulas show which atoms are joined, and no multiple bonds.", "caveat": "In rev-vdW-DF2's tests of this slab with Cl, CO and an adatom, a finer k-mesh than the energies' moved an energy of adsorption by up to 0.02 eV (1.3%), a wider cell (where the site was the same) by 0.006 eV (0.4%), and more held layers by 0.03 eV (1.7%), where the percentages are of those energies' mean size. The clean slab has no moment in rev-vdW-DF2, but r²SCAN+rVV10 has a magnetic state that is 2 meV an atom lower, which isn't used.", "series": ["Thermal ALD on Rh(211) with NH3, in which the metal's precursor changes", "Thermal ALD on Rh(211) from Rh(MeCp)(chd), in which the co-reactant changes", "Thermal ALD from Rh(MeCp)(chd) and NH3, in which the film or its face changes"], "conditions": "Rh(MeCp)(chd) at 10 Pa for 2 s, then NH3 at 100 Pa for 10 s, each followed by 5 s in vacuum.", "method": {"slab": "The slab was cut from the crystal at rev-vdW-DF2's lattice (a = 3.811 Å), and is 8.4 Å thick, with its lowest 50% of atoms held. It has (111) terraces three atoms wide, between (100) steps.", "dft": "Plane-wave PAW DFT in our DFT code. Each adsorbed fragment and each step was calculated alone on a slab about 11 to 14 Å wide. Learned potentials proposed poses and paths, and rev-vdW-DF2 gave the structures and the adsorbates' harmonic vibrations. r²SCAN+rVV10, optB88-vdW and RPBE are single points on those. optB88-vdW is close kin to rev-vdW-DF2, so their agreement shows little. RPBE has no dispersion, and can leave a molecule unbound on those structures, which acts as a false barrier to its landing, so its kinetics means little for bulky precursors.", "network": "The steps were listed by rule: the loss of each ligand, the scissions of small fragments, chosen transfers of H and of ligands, and the ways to volatile products. A step outside that list may be faster. A metal complex or silane that any of our cycles doses is taken only in the pose in which it lands, even where a step makes it on the face. Some have a form that is lower by 0.2 to about 2 eV, so such a step can be far too slow. A larger ligand breaks down only by the one or two routes that a rough search with the learned potential PET-MAD found easiest, and takes H in one order. That choice matters: for one Ru precursor, adding other cycles' carbon fragments cut the growth 7 to 600 times, and the precursor's own deposition thousands of times.", "rates": "Harmonic transition-state theory, on the adsorbates' own modes less a saddle's lowest, with those under 50 cm⁻¹ raised to that, and ideal gases with their full entropy. There's no tunnelling, and equivalent paths count once. Diffusion and a molecule's landing in its adsorbed state are assumed to have no barrier. An atom joins or leaves a solid, with no barrier, as a bare adatom. On a flat face a lone one usually lies well above the solid, so the last ligand may leave more easily at a real step or island. A metal atom can also do so with one of the face's O, as at a kink, and in a further run with one halogen. Either can give etching, which may or may not be real. Where DFT's layers of a compound film's own elements, or of Al or Zn, gather into islands, atoms also pass straight between those and the solids, which can speed etching as well as growth, though a step's values are a lone adatom's. Other atoms first have to leave theirs.", "simulation": "Our own mean-field rate equations, with 15 sites a nm² and nothing fitted to measurements, ran from the clean face for up to 100 cycles. Residues can go on building up for thousands, so even a growth that isn't marked as still changing may later fall, or stop. By-products never return, one with a metal, Si or B but no C or H leaves no faster than its vapour pressure in that functional allows (where it isn't also a reactant, and the calculated solids and 100 Pa of O2 can make it up; RPBE's is often many powers of ten above the others', and can give false etching), and the face keeps its structure. In a cycle, residues stay on top and block the face, and a solid that their chemical potentials favour is only noted. The precursor was also run by itself, on the steps that all its cycles on this face share, and once more with its metal's carbides, nitrides, oxides and phosphides free to grow and one atomic layer of the film within reach. Any carbon of its own can also become graphite, with no barrier, in a third such run, and in no other. In those three its own O, and its N except on a nitride, are crowded as its other fragments are. No other solid has a surface of its own, so the model can miss the growth of an oxide that ends a real window. The cycles ended sooner only where they repeated exactly, or were very slow to integrate. Any others are marked as still changing if their deposit varied by over 5% plus 0.005 atoms a nm² in the last 30, unless they swing. A swing's mean can depend on the time steps. Bare foreign adatoms that are under 1e-20 a site name no solid, unless the face also holds islands of them, or bare carbon chains.", "crowding": "A fragment's binding weakens as in DFT's layers of it, or of one with the same two or more atoms other than H, and steeply beyond the densest, which a small cell can make too sharp for a large ligand. Any other, and NH3, is raised by the layer's spreading pressure times its van der Waals footprint, and if it's volatile by at most its binding. Any attraction in DFT's layers is left out, unless single atoms gather into islands. A gas with a calculated vapour pressure counts as volatile above 1e-4 Pa, a sharp switch that can itself start or stop the growth. Only this cycle's own layers lend their curves, so another cycle on this face may crowd the same fragment differently. A molecule that may lie on top of the layer takes almost no room, so one that evaporates slowly can pile up past a layer. A metal complex's saddle is raised as its reactants are, and any other by the mean of its two sides. There are no hydrogen bonds between unlike species, so NH3 and H2O are hindered too much. In 5678 of our rev-vdW-DF2 calculations of a fragment or a saddle in a layer of another, made after this rule was chosen, the mean rise was 0.52 eV, and 0.80 eV by this rule, whose mean error was 0.50 eV (77% of the rises' mean size). 40% of those layers were of O, CO, Cl or F, and 75% on pure metals. A full layer can jam, since a step's products need their whole size in it, which can give a false lack of growth. Growth can be very sensitive to those sizes: making one residue 7% smaller cut one cycle's a hundredfold, and giving fragments that differ only in H their own sizes, in place of one, moved some onsets by over 200 K, in several functionals alike. The model also assumes that H crowds only H, that bare metal atoms crowd only each other, that a co-reactant's own O, N, halogen, Si, B, Al or Zn species crowd only each other (but for O beside a halide or oxide precursor), and that all the rest crowd each other. In DFT's layers those groups do crowd each other. The assumption stands in for a real layer's defects and for reactions on top of it, so the groups' amounts can add up to more than a real face holds. One further run has a single group. Where a layer was calculated in two cells, and its lone fragment binds more strongly in the wider one than in the narrower, that gain is left out, as is any smaller repulsion."}, "checks_against_measurements": ["This model missed our pass mark against published processes (70% of each outcome right, and temperatures within 50 K, better than guessing their median and 75% in order). So did an earlier version, whose cases guided its changes. It ran at its own doses, on flat faces, and is fitted to no case, but wasn't built blind to any. Growth counted, self-limited or not, at any temperature that the paper tried, unless one foreign solid stayed favoured. The figures are rev-vdW-DF2's. Its new cases are too few for a pass. Of 6 processes that grew the metal, it grew it in 3, but all of those are just old cases with one more dose. In 6 that grew an oxide or a nitride, it grew no metal, but nothing else either. For 7 precursors, its temperatures of decomposition were a mean 219 K from the published ones (42% of the absolute temperature; +162 K with its sign), or 120 K (23%; +40 K) if their carbon can become graphite, against 85 K for guessing their median. Many of the published ones are only upper bounds, and one is disputed. On the old cases, which are no test of the changes, it grew the metal in 19 of the 24 that did (RPBE in 4, and rev-vdW-DF2 in 2 if every adsorbate crowds every other), and wrongly in 3 of the 11 that didn't. It was off by 78 K (16%; +58 K) in 18 lowest reported temperatures of growth, against 47 K for guessing, and by 267 K (50%; +255 K) in 8 of decomposition, or 126 K (24%; +37 K) with graphite, against 86 K. Temperatures outside 50 to 650 °C count as those ends, and without graphite 9 of the 15 precursors didn't decompose below 650 °C. Most of the processes that grew the metal burn the ligands of Ru, Rh or Ir, and none confirms the model's growth from a chloride, or of a silicide or an aluminide.", "Against the tabulated enthalpies of 26 whole reactions of 12 precursors (halides, carbonyls and RuO₄), for each molecule of precursor, the mean absolute error was 1.57 eV (47% of the mean size) in rev-vdW-DF2, 1.59 (47%) in r²SCAN+rVV10, 1.94 (57%) in optB88-vdW and 1.76 (52%) in RPBE. Every one was too far uphill in every method, so the methods' spread doesn't show this error. VASP repeated three of them in all but RPBE, and was a further 0.05 to 0.36 eV uphill (2% to 13% of the error). In rev-vdW-DF2, 93 differences between them of over 0.3 eV (5.1 on average) were 15% off, and 95% had the right sign. So rev-vdW-DF2 missed our pass mark (0.5 eV and 15%). For 3 that burn two precursors' ligands, the mean absolute error was 5.53 eV (8.9% of the mean size) in rev-vdW-DF2, 4.46 (7.1%) in r²SCAN+rVV10, 5.67 (9.1%) in optB88-vdW and 4.88 (7.8%) in RPBE. So rev-vdW-DF2 missed our pass mark (the same).", "Against 15 barriers of small molecules on Ru, Rh, Ir and NiAl, derived from measurements (three are those of functionals that match molecular beams, one of them RPBE), the mean absolute error was 0.41 eV (46% of the mean size) in rev-vdW-DF2, 0.50 (55%) in r²SCAN+rVV10, 0.35 (39%) in optB88-vdW and 0.16 (18%) in RPBE. On average rev-vdW-DF2 put the 7 from the gas 0.56 eV (77%) too low, the 5 splittings on the surface 0.29 eV (31%) too low and the 3 recombinations 0.28 eV (22%) too high. In rev-vdW-DF2, 29 differences between them of over 0.2 eV (0.87 on average) were 58% off, and 86% had the right sign. So rev-vdW-DF2 missed our pass mark (0.2 eV and 25%, with differences under 50% off and 85% right in sign). RPBE met it. Trends between faces are barely tested. No measured case had a halogen, a precursor or a large ligand, or was on Mo or a silicide.", "Against 9 binding energies of H, O and small molecules on Ru, Rh and Ir, derived from measurements, the mean absolute error was 0.33 eV (29% of the mean size) in rev-vdW-DF2, 0.49 (43%) in r²SCAN+rVV10, 0.33 (29%) in optB88-vdW and 0.29 (25%) in RPBE. In rev-vdW-DF2, all of them were too strong. RPBE's error is mostly that of NH₃ and two alkanes, which it binds too weakly or not at all. In rev-vdW-DF2, 7 differences between them of over 0.2 eV (0.61 on average) were 25% off, and 100% had the right sign. So rev-vdW-DF2 missed our pass mark (0.2 eV and 25%, with differences under 50% off and 85% right in sign). Trends between faces are barely tested. No measured case had a halogen, a precursor or a large ligand, or was on Mo or a compound."], "this_network": {"fragments": 66, "steps": {"with a saddle": 89, "with no saddle on their lowest proposed path": 1}, "layers": 13}, "how_steps_are_given": "Each functional's list is the reaction energy and the barrier (electronic, in eV), and log10 of the rate constant per second at 200, 300 and 400 °C. All are for the bare face, and count from reactants that lie apart, so crowding changes them. A rate is the constant times each reactant's coverage, and a landing's is for one site at its dose's pressure. The bonds and the prefactor are rev-vdW-DF2's, and the prefactor goes with the electronic barrier at 300 °C. The lists of fastest steps rank only scissions, chosen transfers and desorption, and not additions or most other reverse steps, which may be faster.", "cycle": {"simulation": "rev-vdW-DF2's at 400 °C", "outcome": "self-limited growth", "its last cycle's balance for each Rh atom, to two figures, without traces but with side reactions, which an endless supply of gas can make huge": "Rh(MeCp)(chd)(g) + 13000 NH3(g) → Rh(s) + 0.9 cyclo[C(CH2)CHCHCHCH](g) + 0.91 C6H6(g) + 0.85 HCN(g) + 20000 H2(g) + 6600 N2(g)", "doubt": "For its gases to leave at 400 °C, the model's crowding has to weaken their binding: cyclo[C(CH2)CHCHCHCH]'s by at least 1.1 eV. On a real face they may stay, or react in another way.", "route": "One closed route along that cycle's net flows, for one unit of Rh. Others run beside it, so its net reaction needn't be the balance. On balance this route takes up no NH3.", "net": {"reaction": "Rh(MeCp)(chd)(g) → Rh(s) + cyclo[C(CH2)CHCHCHCH](g) + C6H6(g) + 3/2 H2(g)", "electronic energy, and free energy at 200, 300 and 400 °C with each gas at 1 bar, in eV": {"rev-vdW-DF2": [1.12, -0.93, -1.29, -1.64], "r²SCAN+rVV10": [1.43, -0.63, -0.98, -1.34], "optB88-vdW": [0.95, -1.11, -1.46, -1.81], "RPBE": [0.84, -1.21, -1.56, -1.92]}, "agreement": "The functionals agree on the sign at 300 °C, where they differ by up to 0.58 eV, or 44% of its mean size.", "by_other_methods": {"about": "Enthalpy at 298 K, partly from measurement. The gases and the solid's free atoms are in each method, in Gaussians, with rev-vdW-DF2's vibrations. The atoms condense by their elements' measured enthalpies of sublimation (CRC Handbook, 2000), and a compound forms from its elements in rev-vdW-DF2. It has no spin–orbit coupling, whose lowering of a heavy atom would put deposition further downhill. No rate or simulation uses it. Against the tabulated enthalpies of 12 reductions of gaseous halides and oxides by H₂, the mean absolute error was 0.46 eV (20% of the mean size) in ωB97M-V, 0.55 (23%) in ωB97M(2) and 0.35 (15%) in CCSD(T). So ωB97M-V missed our pass mark (0.5 eV and 15%). On the 26 reactions by which the slabs' methods were checked, the mean absolute error was 0.72 eV (21% of the mean size) in ωB97M-V, 0.85 (25%) in ωB97M(2) and 0.32 (9.4%) in CCSD(T). On the 3 that burn ligands, the mean absolute error was 1.68 eV (2.7% of the mean size) in ωB97M-V, 1.68 (2.7%) in ωB97M(2) and 0.32 (2.1%) in CCSD(T) (on the 1 that gave a value). No scored case had Rh or Ir.", "enthalpy_at_25_°C_eV": {"CCSD(T)": 1.07, "ωB97M-V": 0.63, "ωB97M(2)": 1.39}}}, "doses": [{"dose": "Rh(MeCp)(chd)", "sum": "Rh(MeCp)(chd)(g) → Rh(s) + cyclo[C(CH2)CHCHCHCH](g) + C6H6(g) + 3/2 H2(g)", "steps": [{"step": "Rh(MeCp)(chd)(g) → Rh(MeCp)(chd)*", "rev-vdW-DF2": [-3.31, 0.0, 3.7, 3.7, 3.6], "r²SCAN+rVV10": [-3.96, 0.0, 3.7, 3.7, 3.6], "optB88-vdW": [-3.23, 0.0, 3.7, 3.7, 3.6], "RPBE": [0.03, 0.03, -2.2, -2.2, -2.2]}, {"step": "Rh(MeCp)(chd)* → Rh(chd)* + (MeCp)*", "note": "Its top is the highest of several saddles.", "rev-vdW-DF2": [-1.84, 0.05, 12.4, 12.4, 12.5], "r²SCAN+rVV10": [-1.82, 0.05, 12.3, 12.4, 12.5], "optB88-vdW": [-1.88, 0.04, 12.4, 12.5, 12.5], "RPBE": [-2.44, 0.02, 12.6, 12.6, 12.7], "bonds_at_the_saddle": "Rh–C 2.21 Å", "log10_prefactor": 12.8}, {"step": "Rh(chd)* → Rh(cyclo[CH2CHCHCHCHCH])* + H*", "rev-vdW-DF2": [-0.44, 0.32, 10.6, 11.0, 11.3], "r²SCAN+rVV10": [-0.55, 0.3, 10.8, 11.2, 11.5], "optB88-vdW": [-0.35, 0.41, 9.7, 10.3, 10.7], "RPBE": [-0.31, 0.42, 9.5, 10.1, 10.6], "bonds_at_the_saddle": "C–H 1.46 Å", "log10_prefactor": 13.8}, {"step": "Rh(cyclo[CH2CHCHCHCHCH])* → Rh* + cyclo[CH2CHCHCHCHCH]*", "rev-vdW-DF2": [0.07, 0.62, 6.4, 7.5, 8.3], "r²SCAN+rVV10": [0.1, 0.65, 6.0, 7.2, 8.0], "optB88-vdW": [0.05, 0.59, 6.7, 7.8, 8.5], "RPBE": [0.08, 0.61, 6.4, 7.5, 8.3], "bonds_at_the_saddle": "Rh–C 3.25 Å", "log10_prefactor": 12.9}, {"step": "cyclo[CH2CHCHCHCHCH]* → C6H6* + H*", "rev-vdW-DF2": [-0.6, 0.38, 10.1, 10.6, 11.0], "r²SCAN+rVV10": [-0.7, 0.34, 10.5, 10.9, 11.3], "optB88-vdW": [-0.55, 0.46, 9.2, 9.8, 10.3], "RPBE": [-0.49, 0.5, 8.7, 9.5, 10.1], "bonds_at_the_saddle": "C–H 1.44 Å", "log10_prefactor": 13.9}, {"step": "(MeCp)* → cyclo[C(CH2)CHCHCHCH]* + H*", "rev-vdW-DF2": [-0.31, 0.41, 9.5, 10.0, 10.4], "r²SCAN+rVV10": [-0.43, 0.33, 10.4, 10.7, 11.0], "optB88-vdW": [-0.26, 0.5, 8.5, 9.2, 9.7], "RPBE": [0.0, 0.62, 7.2, 8.1, 8.8], "bonds_at_the_saddle": "C–H 1.46 Å", "log10_prefactor": 13.6}, {"step": "cyclo[C(CH2)CHCHCHCH]* → cyclo[C(CH2)CHCHCHCH](g)", "rev-vdW-DF2": [3.72, 3.72, -20.9, -14.1, -9.3], "r²SCAN+rVV10": [4.19, 4.19, -25.9, -18.2, -12.8], "optB88-vdW": [3.58, 3.58, -19.4, -12.8, -8.3], "RPBE": [2.05, 2.05, -3.1, 0.6, 3.2], "log10_prefactor": 18.6}, {"step": "C6H6* → C6H6(g)", "rev-vdW-DF2": [2.54, 2.54, -9.5, -4.9, -1.7], "r²SCAN+rVV10": [2.94, 2.94, -13.8, -8.4, -4.6], "optB88-vdW": [2.4, 2.4, -8.0, -3.7, -0.6], "RPBE": [0.98, 0.98, 7.2, 8.9, 10.1], "log10_prefactor": 17.5}, {"step": "2 H* → H2*, with no saddle by assumption", "times": "3/2", "note": "Many starts of H2* fell apart as they relaxed on the learned potential PET-MAD, so the simulation lets it split and rejoin with no saddle, beside any path that has one. DFT didn't test that.", "reaction_energy_eV": {"rev-vdW-DF2": 0.54, "r²SCAN+rVV10": 0.6, "optB88-vdW": 0.52, "RPBE": 0.48}}, {"step": "H2* → H2(g)", "times": "3/2", "rev-vdW-DF2": [0.59, 0.59, 8.3, 9.3, 10.0], "r²SCAN+rVV10": [0.75, 0.75, 6.5, 7.8, 8.7], "optB88-vdW": [0.52, 0.52, 9.0, 9.8, 10.4], "RPBE": [0.38, 0.38, 10.5, 11.1, 11.5], "log10_prefactor": 14.4}, {"step": "Rh* → Rh(s)", "reaction_energy_eV": {"rev-vdW-DF2": -0.4, "r²SCAN+rVV10": -0.39, "optB88-vdW": -0.38, "RPBE": -0.34}}]}]}, "competing_reactions": {"fastest_steps_of_each_reactant_and_ligand": {"Rh(MeCp)(chd)*": [{"step": "Rh(MeCp)(chd)* → Rh(chd)* + (MeCp)*", "values": "as above"}, {"step": "Rh(MeCp)(chd)* → Rh(cyclo[CH2CHCHCHCHCH])(MeCp)* + H*", "note": "Its top is the highest of several saddles.", "rev-vdW-DF2": [-1.94, 0.25, 10.4, 10.9, 11.2], "r²SCAN+rVV10": [-2.05, 0.36, 9.2, 9.9, 10.4], "optB88-vdW": [-1.89, 0.22, 10.7, 11.2, 11.5], "RPBE": [-2.2, 0.0, 13.0, 13.1, 13.1], "bonds_at_the_saddle": "C–H 1.11 Å", "log10_prefactor": 13.1}, {"step": "Rh(MeCp)(chd)* → Rh(MeCp)* + chd*", "note": "Its top is the highest of several saddles.", "rev-vdW-DF2": [-1.98, 0.25, 10.3, 10.8, 11.2], "r²SCAN+rVV10": [-2.0, 0.36, 9.2, 9.9, 10.4], "optB88-vdW": [-2.03, 0.22, 10.7, 11.1, 11.4], "RPBE": [-2.69, 0.0, 13.0, 13.1, 13.1], "bonds_at_the_saddle": "Rh–C 2.13 Å", "log10_prefactor": 13.1}, {"step": "Rh(MeCp)(chd)* → Rh(MeCp)(chd)(g)", "rev-vdW-DF2": [3.31, 3.31, -16.6, -10.4, -6.1], "r²SCAN+rVV10": [3.96, 3.96, -23.6, -16.1, -10.9], "optB88-vdW": [3.23, 3.23, -15.8, -9.7, -5.5], "RPBE": [-0.03, 0.0, 13.0, 13.1, 13.1], "log10_prefactor": 18.7}], "NH3*": [{"step": "NH3* + NH* → 2 NH2*", "rev-vdW-DF2": [-0.54, 0.74, 5.1, 6.3, 7.0], "r²SCAN+rVV10": [-0.57, 0.77, 4.8, 6.0, 6.8], "optB88-vdW": [-0.56, 0.71, 5.4, 6.5, 7.2], "RPBE": [-0.59, 0.77, 4.7, 5.9, 6.8], "bonds_at_the_saddle": "N–H 1.25 Å, H–N 1.36 Å", "log10_prefactor": 12.7}, {"step": "NH3* → NH2* + H*", "rev-vdW-DF2": [-0.35, 0.86, 4.2, 5.6, 6.5], "r²SCAN+rVV10": [-0.43, 0.86, 4.3, 5.6, 6.5], "optB88-vdW": [-0.32, 0.91, 3.7, 5.1, 6.1], "RPBE": [-0.24, 0.97, 3.1, 4.6, 5.7], "bonds_at_the_saddle": "N–H 1.43 Å", "log10_prefactor": 13.1}, {"step": "NH3* → NH3(g)", "rev-vdW-DF2": [1.21, 1.21, 2.9, 4.9, 6.3], "r²SCAN+rVV10": [1.32, 1.32, 1.7, 3.9, 5.5], "optB88-vdW": [1.2, 1.2, 3.0, 5.0, 6.4], "RPBE": [0.71, 0.71, 8.3, 9.3, 10.1], "log10_prefactor": 15.6}], "(MeCp)*": [{"step": "(MeCp)* → cyclo[C(CH2)CHCHCHCH]* + H*", "values": "as above"}], "chd*": [{"step": "chd* → cyclo[CH2CHCHCHCHCH]* + H*", "rev-vdW-DF2": [-0.32, 0.42, 9.5, 10.1, 10.5], "r²SCAN+rVV10": [-0.4, 0.4, 9.8, 10.3, 10.6], "optB88-vdW": [-0.24, 0.52, 8.5, 9.2, 9.7], "RPBE": [-0.09, 0.6, 7.6, 8.5, 9.1], "bonds_at_the_saddle": "C–H 1.46 Å", "log10_prefactor": 13.8}, {"step": "chd* → chd(g)", "rev-vdW-DF2": [2.94, 2.94, -13.0, -7.6, -3.9], "r²SCAN+rVV10": [3.33, 3.33, -17.1, -11.1, -6.8], "optB88-vdW": [2.88, 2.88, -12.4, -7.2, -3.5], "RPBE": [1.52, 1.52, 2.1, 4.8, 6.7], "log10_prefactor": 18.2}]}, "the_precursor_alone": {"about": "One dose and purge of the precursor on the clean face at 400 °C, in rev-vdW-DF2's simulation.", "gases_given_off_less_taken_up_per_nm2": {"H2(g)": 24, "Rh(MeCp)(chd)(g)": -14, "C6H6(g)": 12, "cyclo[C(CH2)CHCHCHCH](g)": 12, "chd(g)": 0.57}, "left_on_each_nm2": {"CCHCHCHC*": 3.0, "C*": 1.0, "C2*": 0.44, "CHCHC*": 0.056}, "doubt": "For its gases to leave at 400 °C, the model's crowding has to weaken their binding: cyclo[C(CH2)CHCHCHCH]'s by at least 1.1 eV. On a real face they may stay, or react in another way.", "one_of_its_routes": "Rh(MeCp)(chd)(g) → Rh(s) + cyclo[C(CH2)CHCHCHCH](g) + C6H6(g) + 3/2 H2(g)", "steps": [{"step": "Rh(MeCp)(chd)(g) → Rh(MeCp)(chd)*", "values": "as above"}, {"step": "Rh(MeCp)(chd)* → Rh(chd)* + (MeCp)*", "values": "as above"}, {"step": "Rh(chd)* → Rh(cyclo[CH2CHCHCHCHCH])* + H*", "values": "as above"}, {"step": "Rh(cyclo[CH2CHCHCHCHCH])* → Rh* + cyclo[CH2CHCHCHCHCH]*", "values": "as above"}, {"step": "cyclo[CH2CHCHCHCHCH]* → C6H6* + H*", "values": "as above"}, {"step": "(MeCp)* → cyclo[C(CH2)CHCHCHCH]* + H*", "values": "as above"}, {"step": "cyclo[C(CH2)CHCHCHCH]* → cyclo[C(CH2)CHCHCHCH](g)", "values": "as above"}, {"step": "C6H6* → C6H6(g)", "values": "as above"}, {"step": "2 H* → H2*, with no saddle by assumption", "times": "3/2", "values": "as above"}, {"step": "H2* → H2(g)", "times": "3/2", "values": "as above"}, {"step": "Rh* → Rh(s)", "values": "as above"}]}, "by_thermodynamics": {"about": "Each reactant's most favourable overall reaction by itself or with the film, whatever its rate, among the calculated solids and this network's gases, by rev-vdW-DF2's free energy at 300 °C.", "Rh(MeCp)(chd)": {"reaction": "Rh(MeCp)(chd)(g) → Rh(s) + 33/4 C(s) + 15/4 CH4(g)", "electronic energy, and free energy at 200, 300 and 400 °C with each gas at 1 bar, in eV": {"rev-vdW-DF2": [-4.95, -6.7, -7.03, -7.34], "r²SCAN+rVV10": [-5.11, -6.86, -7.19, -7.49], "optB88-vdW": [-5.15, -6.9, -7.22, -7.53], "RPBE": [-4.02, -5.77, -6.1, -6.41]}, "agreement": "The functionals agree on the sign at 300 °C, where they differ by up to 1.12 eV, or 16% of its mean size."}, "NH3": {"reaction": "NH3(g) → 3/2 H2(g) + 1/2 N2(g)", "electronic energy, and free energy at 200, 300 and 400 °C with each gas at 1 bar, in eV": {"rev-vdW-DF2": [0.84, -0.01, -0.12, -0.24], "r²SCAN+rVV10": [0.99, 0.14, 0.03, -0.09], "optB88-vdW": [0.77, -0.08, -0.19, -0.31], "RPBE": [0.8, -0.05, -0.16, -0.28]}, "agreement": "The functionals disagree on the sign at 300 °C, where they differ by up to 0.22 eV, or 176% of its mean size."}}, "decomposition_in_the_gas": {"method": "Single points in Gaussian bases in our DFT code, on PBE0-D3(BJ) structures, for the single steps that a search with the learned potential OrbMol-v2 found likeliest. Saddles have transition-state theory's rates, and bonds that break without one a ceiling, from rejoining at every collision. The rates are for 10 Pa of the vapour in 100 Pa of N2, and are forward ones alone, so less is lost where the products rejoin. Surfaces, chains and routes of several steps aren't counted, and can be far faster. Against 5 measured rates of silanes' and aluminium alkyls' eliminations at high pressure, the rates were off by a mean factor of 18.1 in ωB97M-V, 19.8 in PBE0-D3(BJ) and 86.0 in r²SCAN-D4. As free-energy barriers, in ωB97M-V, 8 differences between them of over 0.2 eV (0.68 on average) were 29% off, and 100% had the right sign. So ωB97M-V missed our pass mark (tenfold, with differences under 50% off and 85% right in sign). No transition metal's rate was checked, nor the slowing at low pressure. These rates aren't in the simulation.", "Rh(MeCp)(chd)": {"fastest_at_400_°C": "Rh(MeCp)(chd) → Rh(MeCp) + chd", "doubts": ["A cyclic diene can pass its hydrogens to the metal and on to another ligand, or lose them as H2, in several steps, which the total lacks.", "Some of these results are doubtful; see the notes after them."], "log10 of a ceiling on the calculated channels' forward rate per second at 200, 300 and 400 °C": {"ωB97M-V": [-13.5, -7.5, -3.3], "PBE0-D3(BJ)": [-15.7, -9.3, -4.8], "r²SCAN-D4": [-18.0, -11.2, -6.4], "ωB97M(2)": [-20.7, -13.4, -8.3], "CCSD(T)": [-19.2, -12.2, -7.3]}, "notes_on_the_results": {"doubts": ["The fastest channel, Rh(MeCp)(chd) → Rh(MeCp) + chd, needs a change of spin, so its real rate may be lower by many powers of ten.", "ωB97M-V's energy of Rh(MeCp)(chd) → Rh(MeCp) + chd is 52 kJ/mol below CCSD(T)'s 373 (both electronic), so the main value is unsure."]}}, "NH3": {"fastest_at_400_°C": "NH3 → NH2 + H", "log10 of a ceiling on the calculated channels' forward rate per second at 200, 300 and 400 °C": {"ωB97M-V": [-38.2, -29.6, -23.6], "PBE0-D3(BJ)": [-36.8, -28.6, -22.7], "r²SCAN-D4": [-36.3, -28.1, -22.3], "ωB97M(2)": [-38.4, -29.8, -23.8], "CCSD(T)": [-37.9, -29.4, -23.5]}}}}, "simulated_growth": {"about": "Simulated every 25 °C. Growth is the metal's atoms a nm² in the last cycle, and counts from 0.15. It's unlimited, as in chemical vapour deposition, if it's over 30 or if a dose of the precursor by itself still deposits over a quarter as much after 200 to 1,900 s of it, on the shared steps, which lack any traps or routes that this cycle's add. That deposit may then still be changing, by tenfold or more. What one reactant deposits otherwise is named at about that share, and etching is a net loss of the metal. Such rates assume an endless supply of gas. Self-limited growth needn't be saturated, since the cycle may clear the residues that stop a reactant by itself. A window is where growth is self-limited, the metal's share of the deposit is within 9 at.% of the film's, the precursor doesn't go on depositing with its residues, and no foreign solid is named. One is named only if it's favoured at the end of every dose (in unlimited growth, of the precursor's), among the elements and the incomplete set of compounds, nearly all binary, that were calculated. The face also has to hold over one atom a nm² of each of its foreign elements, even if only in whole ligands, so a solid may be favoured within a window too. Of several, the one that gains most for each of its atoms is named, though another may be more stable. Where the cycles swing, and no solid passes that test in all of them, one that passes it in over half of them is named. All four functionals put every checked deposition from a halide, a carbonyl or RuO4 too far uphill, by about half of its enthalpy's mean size, so a lack of growth, or etching, may be false even where they agree.", "doubt": "In the model all sites are alike, and each fragment and top has the best place that was found, so on this face every site can act as the step's edge, and the terraces have no paths of their own. As the precursor lands, a ligand already lets go of much of its hold on the metal, so its binding includes that, and its first barriers aren't those of the whole molecule. Whether a search finds such a form is partly chance, and can make similar precursors' binding differ by over 2 eV. The precursor's carbon has no sink in the model's main runs, so any that stays shuts the face, and limits the growth by assumption. A lack of deposition by the precursor alone, or a window's upper end, is therefore no sign that it's stable. In the other limit, if its carbon can also become graphite with no barrier, which may be too easy, the precursor alone first goes on depositing at 100 °C in rev-vdW-DF2. Only bare C atoms and chains become graphite, so any other fragments can jam the face, and delay that by over 100 K. Growth counts as self-limited at 100 to 125 and 325 to 600 °C in rev-vdW-DF2; 175, 300 and 475 to 550 °C in optB88-vdW, though it's unlimited at a lower temperature. Only thresholds tell the two apart, so it may still rise in step with the dose. Whether rev-vdW-DF2 has a window rests on which adsorbates are assumed to crowd each other.", "rev-vdW-DF2": {"outcomes": {"50 to 75 °C": "unlimited growth, with solid C favoured", "100 to 125 °C": "self-limited growth, with solid C favoured", "150 to 225 °C": "unlimited growth, with solid C favoured", "250 to 275 °C": "no growth of Rh, with solid C favoured", "300 °C": "unlimited growth, with solid C favoured", "325 to 350 °C": "self-limited growth, with solid C favoured", "375 to 600 °C": "self-limited growth", "625 to 650 °C": "unlimited growth, with solid C favoured"}, "°C": [100, 150, 200, 250, 300, 350, 400], "Rh in a cycle": [0.42, 0.37, 0.29, 0.15, 0.28, 19, 17], "Rh from the precursor alone, with no sink for its carbon": [0, 0.096, 0.22, 0.2, 0.082, 0, 0], "Rh from the precursor alone, if its residues can form solids, and its carbon graphite, with no barrier": [0.34, 0.021, 0.27, 16, 22, 29, 33], "still_changing_in_the_last_cycle": "50 to 100 and 150 to 275 °C", "earlier_cycles_that_did_grow_where_the_last_doesn't,_if_ten_or_more": {"250 °C": 96, "275 °C": 73}, "C left in broken ligands by its first dose": [14, 14, 16, 16, 16, 17, 17]}, "r²SCAN+rVV10": {"outcomes": {"50 to 350 °C": "no growth of Rh, with solid C favoured", "375 °C": "self-limited growth, with solid C favoured", "400 to 650 °C": "self-limited growth"}, "°C": [100, 150, 200, 250, 300, 350, 400], "Rh in a cycle": [0, 0, 0.072, 0.019, 0.023, 0.1, 4.3], "Rh from the precursor alone, with no sink for its carbon": [0, 0, 0, 0, 0, 0.028, 0.029], "Rh from the precursor alone, if its residues can form solids, and its carbon graphite, with no barrier": [0, 0.026, 0.016, 0.074, 5.8, 14, 23], "still_changing_in_the_last_cycle": "225 to 250 °C", "earlier_cycles_that_did_grow_where_the_last_doesn't,_if_ten_or_more": {"350 °C": 16}, "C left in broken ligands by its first dose": [20, 20, 20, 20, 19, 16, 16], "at_350_°C_where_the_cycles_give_no_growth": {"left_on_each_nm2": {"CCHCHCHC*": 3.5, "N*": 1.0, "CHCHC*": 0.24}, "most_limiting_step": "Rh(MeCp)(chd)* → Rh(cyclo[CH2CHCHCHCHCH])(MeCp)* + H*, in the dose and purge of Rh(MeCp)(chd). Its barrier on the bare face is 0.36 eV. Made ten times faster both ways, it raises the growth a few cycles later from 0.1 to 0.39, the most of 24 tried that pile up no residue. Over the last 20 of 200 more cycles the mean growth is 0.34 with that haste, and 0.1 without."}}, "optB88-vdW": {"outcomes": {"50 to 150 °C": "unlimited growth, with solid C favoured", "175 °C": "self-limited growth, with solid C favoured", "200 to 275 °C": "unlimited growth, with solid C favoured", "300 °C": "self-limited growth, with solid C favoured", "325 to 450 °C": "unlimited growth, with solid C favoured", "475 to 550 °C": "self-limited growth", "575 to 650 °C": "unlimited growth, with solid C favoured"}, "°C": [100, 150, 200, 250, 300, 350, 400], "Rh in a cycle": [420, 7.5, 5.5, 1.0, 3.6, 46, 38], "Rh from the precursor alone, with no sink for its carbon": [370, 2.0, 1.9, 1.1, 0.099, 0, 0], "Rh from the precursor alone, if its residues can form solids, and its carbon graphite, with no barrier": [370, 0.21, 2.2, 9.6, 46, 61, 74], "still_changing_in_the_last_cycle": "100 to 250 °C", "C left in broken ligands by its first dose": [14, 14, 16, 16, 17, 18, 18]}, "RPBE": {"outcomes": {"50 to 225 °C": "no growth of Rh, with solid C favoured", "250 to 600 °C": "no growth of Rh", "625 to 650 °C": "unlimited growth"}, "°C": [100, 150, 200, 250, 300, 350, 400], "Rh in a cycle": [0.033, 0.034, 0.037, 0.04, 0.047, 0.053, 0.1], "Rh from the precursor alone, with no sink for its carbon": [0.033, 0.034, 0.037, 0.04, 0.047, 0.052, 0.059], "Rh from the precursor alone, if its residues can form solids, and its carbon graphite, with no barrier": [0.033, 0.034, 0.037, 0.04, 0.047, 0.052, 0.059], "C left in broken ligands by its first dose": [0.84, 0.68, 0.64, 0.62, 0.63, 0.64, 0.67], "at_400_°C_where_the_cycles_give_no_growth": {"left_on_each_nm2": {"N*": 0.23, "C*": 0.18, "Rh*": 0.079}, "most_limiting_step": "Rh(MeCp)(chd)(g) → Rh(MeCp)(chd)*, in the dose and purge of Rh(MeCp)(chd). Its barrier on the bare face is 0.03 eV. Made ten times faster both ways, it raises the growth a few cycles later from 0.1 to 0.2, the most of 34 tried that pile up no residue. Over the last 20 of 200 more cycles the mean growth is 0.2 with that haste, and 0.1 without."}}, "rev-vdW-DF2, if every adsorbate crowds every other": {"50 to 175 °C": "unlimited growth, with solid C favoured", "200 to 300 °C": "self-limited growth, with solid C favoured", "325 to 475 °C": "no growth of Rh, with solid C favoured", "500 to 550 °C": "self-limited growth, with solid C favoured", "575 °C": "no growth of Rh, with solid C favoured", "600 to 625 °C": "self-limited growth, with solid C favoured", "650 °C": "self-limited growth"}}, "one_simulated_cycle": {"about": "Cycle 3 of rev-vdW-DF2's simulation at 400 °C, on each nm². Only the largest amounts are given.", "doses": [{"dose": "Rh(MeCp)(chd)", "gases_given_off_less_taken_up": {"H2(g)": 27, "Rh(MeCp)(chd)(g)": -17, "C6H6(g)": 15, "cyclo[C(CH2)CHCHCHCH](g)": 15, "chd(g)": 0.71, "HCN(g)": 0.11, "N2(g)": 0.068}, "left_after_its_purge": {"CCHCHCHC*": 2.9, "C*": 1.1, "C2*": 0.54, "N*": 0.062, "CHCHC*": 0.051}}, {"dose": "NH3", "gases_given_off_less_taken_up": {"H2(g)": 330000, "NH3(g)": -220000, "N2(g)": 110000, "HCN(g)": 14}, "left_after_its_purge": {"C*": 2.6, "N*": 0.2, "CN*": 0.11, "C2*": 0.064}}]}, "simulated_window_up_to_400_°C": {"rev-vdW-DF2": "375 to 400 °C", "r²SCAN+rVV10": "400 °C", "optB88-vdW": "none", "RPBE": "none", "agreement": "The functionals disagree on whether there is one.", "rev-vdW-DF2, if every adsorbate crowds every other": "none", "what the precursor's own deposition leaves of each window if its carbon can also become graphite with no barrier": {"rev-vdW-DF2": "none", "r²SCAN+rVV10": "none"}, "caveat": "Within rev-vdW-DF2's window, a long dose of the precursor by itself favours solid C. It might go on decomposing on that solid, which the model can't show, so a real window may end far lower.", "solids_within_a_cycle": "At 400 °C rev-vdW-DF2 favours solid C after Rh(MeCp)(chd), by 0.81 eV an atom. The model keeps such atoms on top, for another dose to remove, so a real film may be less pure, or that solid.", "self-limited growth, without the window's other conditions": {"rev-vdW-DF2": "100 to 125 and 325 to 400 °C", "r²SCAN+rVV10": "375 to 400 °C", "optB88-vdW": "175 and 300 °C", "RPBE": "none"}}}